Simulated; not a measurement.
{"formula": "Zn3O(SO4)2", "space_group": "Cmcm", "property": "Seebeck coefficient against doping and temperature", "of": {"carriers": "electrons"}, "method": {"name": "Boltzmann equation at a constant relaxation time, on HSE06's bands with spin–orbit coupling, as our own script fitted them to its levels and r²SCAN's", "program": "The DFT code and BoltzTraP2 26.3.1", "known_error": "In our only tests with gaps over 1 eV in r²SCAN, on three oxides and TiCoSb, whose gaps reach 2.2 eV, it fell short of all 14 measured coefficients, typically by a third."}, "notes": ["BoltzTraP2 interpolated the bands from 88 k-points that symmetry leaves distinct, and misses further points near the edges by about 2 meV.", "Each mass is that of one parabolic band with as many electrons and the same conductivity or Seebeck coefficient.", "The values without an axis are for grains of all orientations side by side.", "While one sign of carrier conducts, the coefficient depends on how the relaxation time changes with energy, and not on its length. The second set of values has scattering in proportion to the density of states, which in doped crystals missed measurements by more, nearly always falling short, and sometimes had the wrong sign.", "The highest power factor is sought among the dopings of 10¹⁷ to 10²¹ per cm³ that give the coefficient the carriers' own sign, and leave the Fermi level within 0.5 eV of the gap.", "Doping only moves the Fermi level in the static crystal's bands, which is crude at 10²¹ per cm³. Phonon drag and polarons are left out, and whether the crystal can be so doped or so heated isn't calculated.", "The remaining notes are on the crystal's structure and ground state.", "The gap in r²SCAN is typically 20 to 30% too narrow, by our tests."], "caution": "Some of these results are doubtful; see the notes after them.", "structure": {"cell": {"a": 14.119, "b": 7.375, "c": 6.653}, "sites": [["Zn", "4a", 0, 0, 0], ["Zn", "8g", 0.121, 0.2591, 0.25], ["S", "8g", 0.1463, 0.6956, 0.25], ["O", "4c", 0, 0.1257, 0.25], ["O", "8g", 0.0996, 0.5176, 0.25], ["O", "8g", 0.2492, 0.6677, 0.25], ["O", "16h", 0.1158, 0.2001, 0.5702]], "relaxed_in": "r²SCAN", "starting_structure": "a calculated one from the Materials Cloud three-dimensional crystals database, as copied in the data set Massive Atomic Diversity"}, "values": {"net_doping_per_cm3": [1e+18, 1e+19, 1e+20, 1e+21], "seebeck_coefficient_microvolt_per_K": {"300 K": [-392, -202, -63, null], "600 K": [-482, -287, -116, null], "900 K": [-535, -339, -156, null]}, "seebeck_coefficient_with_scattering_by_density_of_states_microvolt_per_K": {"300 K": [-342, -160, -40, null], "600 K": [-433, -240, -81, null], "900 K": [-486, -290, -114, null]}, "seebeck_coefficient_by_axis_microvolt_per_K": {"a": {"300 K": [-392, -202, -63, null], "600 K": [-482, -286, -115, null], "900 K": [-535, -338, -156, null]}, "b": {"300 K": [-392, -202, -63, null], "600 K": [-482, -286, -115, null], "900 K": [-535, -338, -156, null]}, "c": {"300 K": [-392, -202, -63, null], "600 K": [-482, -287, -116, null], "900 K": [-536, -339, -157, null]}}, "conductivity_over_relaxation_time_1e18_per_ohm_m_s": {"300 K": [0.061, 0.61, 5.9, null], "600 K": [0.06, 0.6, 5.8, null], "900 K": [0.058, 0.58, 5.7, null]}, "conductivity_over_relaxation_time_by_axis_1e18_per_ohm_m_s": {"a": {"300 K": [0.061, 0.61, 5.8, null], "600 K": [0.059, 0.59, 5.7, null], "900 K": [0.058, 0.57, 5.6, null]}, "b": {"300 K": [0.057, 0.57, 5.5, null], "600 K": [0.056, 0.56, 5.4, null], "900 K": [0.054, 0.54, 5.3, null]}, "c": {"300 K": [0.066, 0.65, 6.3, null], "600 K": [0.064, 0.64, 6.2, null], "900 K": [0.063, 0.63, 6.1, null]}}, "fermi_level_above_the_conduction_band_bottom_eV": {"300 K": [-0.05, 0.02, 0.17, null], "600 K": [-0.16, -0.03, 0.15, null], "900 K": [-0.29, -0.1, 0.13, null]}, "conductivity_mass_in_electron_masses": {"300 K": [0.46, 0.46, 0.48, null], "600 K": [0.47, 0.47, 0.49, null], "900 K": [0.48, 0.48, 0.5, null]}, "seebeck_mass_in_electron_masses": {"300 K": [0.45, 0.45, 0.46, null], "600 K": [0.46, 0.46, 0.46, null], "900 K": [0.46, 0.46, 0.47, null]}, "highest_power_factor_over_relaxation_time_1e10_W_per_m_K2_s": {"300 K": 2.8, "600 K": 7.8, "900 K": 14}, "doping_at_that_power_factor_per_cm3": {"300 K": 3e+19, "600 K": 8e+19, "900 K": 1e+20}, "seebeck_coefficient_at_that_power_factor_microvolt_per_K": {"300 K": -131, "600 K": -132, "900 K": -136}, "gap_of_these_bands_eV": 5.62}, "ground_state": {"method": "r²SCAN", "program": "dft", "energy_above_hull_meV_per_atom": 7, "magnetic_order": "none"}, "notes_on_the_results": {"notes": ["The bands are r²SCAN's, corrected by a fit to HSE06's own levels at 50 k-points. Near the edges the fit misses a point that is left out of it by about 9 meV, on average.", "The bands have a gap of 5.62 eV, against a gap of 4.17 eV in r²SCAN with spin–orbit coupling.", "Within 0.3 eV of their bottom, the conduction bands have minima at Γ (one valley).", "A null Seebeck coefficient at one doping is where the Fermi level would lie over 0.5 eV beyond the gap, which wasn't calculated."]}, "run_times": {"this_property": ["r²SCAN+SOC single point with band energies, 4 runs (28 atoms, 36 k-points): from 24 s (bands at 8 k-points) to 47 s (bands at 55 k-points) on 16 vCPUs, summing to 2.5 min.", "Gaussian-process model of a hybrid's correction to the bands, 4 runs: 1 to 2 s each on 4 vCPUs (AMD EPYC), summing to 7 s.", "HSE06+SOC single point with band energies, 7 runs (28 atoms, 3×3×3 k-mesh, bands at 6 k-points, light settings): 86 s to 5.9 min each on 32 vCPUs, summing to 23 min.", "BoltzTraP2, band interpolation and Boltzmann transport (28 atoms, 13 bands, 88 irreducible k-points): 6 s on 4 vCPUs (AMD EPYC).", "BoltzTraP2, band interpolation and search for valleys (28 atoms, 13 bands, 88 irreducible k-points): 3 s on 4 vCPUs (AMD EPYC).", "Together these used 13 vCPU-hours."]}}